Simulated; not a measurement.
{"formula": "Cu3VTe3S", "space_group": "R3m", "property": "point defect", "of": {"defect": "N on Te's site"}, "method": {"name": "HSE06 supercell at one k-point, with the atoms held where r²SCAN left them after a search in PBEsol, and corrected for its size", "program": "VASP 6.6.1, with our DFT code for the band gap and the permittivities, our DFT code for the step to the valence-band top, and pydefect 0.10.1 for the correction", "known_error": "Only two deep acceptors' levels were checked, which were 0.06 and 0.13 eV deeper than measured. Any check of this hybrid's levels against measurement, here or in the notes, used r²SCAN's step from the supercell's highest filled level to the valence-band top. None was repeated with the hybrid's own step, which is used here. That step is calculated in our DFT code, and is taken to be the same in VASP."}, "notes": ["Charges from +1 to −1 were calculated, in a supercell of 48 atoms whose images lie 9.9 Å apart. There, at one mean-value k-point, away from Γ, VASP relaxed nine defect structures with PBEsol, and then, with r²SCAN, the best at each charge that the defect held. A relaxation stops, often at its first step in the second functional, once it is predicted to gain under 4 meV more in the first or 8 meV in the second, and that gain is counted. One that runs out of steps may have up to 50 meV left. The size correction (after Kumagai and Oba) uses a static permittivity of 9.6 to 10.3 by axis.", "Only the nearest neighbours are listed, so longer bonds may be left out.", "The remaining notes are on the crystal's structure and ground state.", "r²SCAN puts Cu's and Ag's filled d levels too high, so such a compound's gap is typically 0.6 to 1.1 eV too narrow, and can close."], "caution": "Some of these results are doubtful; see the notes after them.", "values": {"host_band_gap_eV": 1.05, "stable_charges": [0, -1], "transition_levels": [{"charges": "0/-1", "above_valence_band_eV": null, "below_conduction_band_eV": null}]}, "structure": {"cell": {"a": 8.055, "c": 10.308}, "sites": [["Cu", "9b", 0.1599, 0.8401, 0], ["V", "3a", 0, 0, 0.1677], ["Te", "9b", 0.1727, 0.8273, 0.2496], ["S", "3a", 0, 0, 0.9538]], "relaxed_in": "r²SCAN", "starting_structure": "a calculated one, made by putting other elements into a structure from the Materials Project or the Crystallography Open Database and relaxing it with the learned potential PET-OMat"}, "ground_state": {"method": "r²SCAN", "program": "our DFT code", "energy_above_hull_meV_per_atom": 3, "magnetic_order": "none"}, "notes_on_the_results": {"notes": ["VASP then ran HSE06 on two of the defect's structures and on the perfect cell, with the atoms held. Those are the states that were stable in r²SCAN or might become so, and the hybrid hasn't tested any other charge. The valence-band top is the perfect cell's highest level, moved by HSE06's own step from its k-point to the true top, and the gap of 1.0 eV is HSE06's by our DFT code. These values leave out spin–orbit coupling, which narrows the ground state's gap by 0.04 eV. The step from the perfect cell's highest filled level to the valence-band top is 0.36 eV, by two HSE06 runs in our DFT code on r²SCAN's structures: the perfect supercell at its one k-point, and the crystal's own cell on a k-mesh. Having only one k-point shifts that level, usually downwards through the exact exchange, and counting the step from it cancels that error.", "A carrier is widely spread in the hybrid. In so small a cell its exchange with itself and the size correction then make its level too deep, so that isn't settled. In our tests such acceptors came out 0.15 to 0.35 eV deeper than measured.", "As the Fermi level rises through the gap, the defect's charge goes from 0 to −1. (0/−1) isn't settled, and came out 0.06 eV above the valence-band top and 0.98 eV below the conduction-band bottom. No positive state was found to be stable in the gap.", "At a charge of −1, it has 1 V at 1.73 Å and 3 Cu at 2.05 Å, where Te had 1 V at 2.55 Å and 3 Cu at 2.57 Å, and lies 0.8 Å off the site. At a charge of 0, with one unpaired electron, it has 1 V at 1.74 Å and 3 Cu at 2.04 Å, where Te had 1 V at 2.55 Å and 3 Cu at 2.57 Å, and lies 0.8 Å off the site.", "At a charge of 0, HSE06 leaves a force of 1.3 eV/Å, net of any in the perfect cell, on an atom, so that state might gain up to some tenths of an eV by relaxing. At a charge of 0 a carrier has a wide orbital, which in so small a cell gains up to 0.11 eV too much by exchange with itself, so it may be bound that much less."]}, "run_times": {"this_property": ["Our DFT code, HSE06 single point with band energies (8 atoms, 108 k-points, bands at 5 k-points): 1.9 min on 16 vCPUs (Intel Xeon).", "Our DFT code, HSE06 single point (8 atoms, 108 k-points): 52 s on 16 vCPUs (Intel Xeon).", "Our DFT code, r²SCAN single point with band energies (8 atoms, 108 k-points, bands at 4 k-points): 13 s on 4 vCPUs (Intel Xeon).", "Our DFT code, r²SCAN DFPT Γ-point phonons, permittivity and Born charges with their ground state (8 atoms, 112 k-points, 250-point k-mesh for the density and further k-points of its own for the field's response): 66 s on 16 vCPUs (AMD EPYC).", "pydefect, finite-size charge corrections, 9 runs: 2 to 4 s each on 4 vCPUs, summing to 25 s.", "Our DFT code, HSE06 single point of the perfect supercell for the step to the valence-band top (48 atoms, 1 k-point): 48 s on 16 vCPUs (Intel Xeon).", "Our DFT code, HSE06 single point with band edges for the step to the valence-band top (8 atoms, 125 k-points): 27 s on 16 vCPUs (Intel Xeon).", "Its runs, timed or not, include those on the perfect crystal, and the semilocal search for the defect's structures."]}}